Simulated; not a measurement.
{"formula": "TiTa5Sn2", "space_group": "P-4m2", "property": "orbital make-up of the electronic states", "method": {"name": "r²SCAN, with Löwdin's projections of the states", "program": "our DFT code", "known_error": "In our tests on 61 crystals, our DFT code and VASP agreed within 0.05 eV on a centre and 1 point on a share nine times in ten, but another choice of orbitals often changes a share by 10 to 60% of itself, and typically moves a centre by 0.1 eV, or by 0.3 for an early metal's d and 0.7 for a metal's p."}, "notes": ["Our DFT code projects the states on free atoms' orbitals, made orthogonal by Löwdin's method, and our own script averages over energy, so counts and shares are approximate.", "A shell's centre is the mean energy of the middle 80% of its filled states, over all its element's atoms, and its marks are the means around their 10% and 90% points. Its count includes its share of the bonds, so a formally empty shell has one too.", "Energies are from the Fermi level, and states are counted down to −17 eV. A shell may have gaps between its marks, so its centre is a mean and needn't be a level. Weight in a distant band can pull a mark far out, and the centre too.", "Densities of states are of both spins, and are converged to about 5%, except beside narrow peaks and in dips. Those at the Fermi level are averaged over about 0.1 eV, so beside a steep edge they take in its tail.", "The rest of the states lies in shells that aren't named, such as most elements' outer s, or in no orbital, as between the atoms. Most metals' empty p shells aren't projected on, so their neighbours' counts and shares take in part of that weight.", "These states are calculated without spin–orbit coupling, which would split Sn 5p and Ta 5d."], "caution": "The crystal's structure or ground state is in some doubt; see the notes after the results.", "values": {"filled_shells": {"Ti 3d": {"electrons_per_atom": 2.9, "centre_eV": -1.36, "lower_mark_eV": -3.8, "upper_mark_eV": -0.2}, "Ta 5d": {"electrons_per_atom": 4.1, "centre_eV": -1.9, "lower_mark_eV": -4.6, "upper_mark_eV": -0.3}, "Sn 5s": {"electrons_per_atom": 1.2, "centre_eV": -8.58, "lower_mark_eV": -9.6, "upper_mark_eV": -5.2}, "Sn 5p": {"electrons_per_atom": 3.0, "centre_eV": -3.53, "lower_mark_eV": -5.6, "upper_mark_eV": -1.2}}, "states_at_the_fermi_level_per_eV_per_atom": 1.11, "mean_states_per_eV_per_atom_in_ranges_from_the_fermi_level": {"−1.5 to 0 eV": 0.98, "−0.3 to 0 eV": 1.23, "0 to 0.3 eV": 0.95, "0 to 1.5 eV": 0.51}, "shares_at_the_fermi_level_percent": {"Ta 5d": 68, "Ti 3d": 17, "Sn 5p": 5, "Sn 5s": 1, "the rest": 10}, "states_at_the_fermi_level_per_eV_per_atom_of_its_element": {"Ti 3d": 1.48, "Ta 5d": 1.21, "Sn 5s": 0.024, "Sn 5p": 0.21}}, "structure": {"cell": {"a": 5.29, "c": 5.272}, "sites": [["Ti", "1a", 0, 0, 0], ["Ta", "1d", 0, 0, 0.5], ["Ta", "4k", 0.25, 0.5, 0.2591], ["Sn", "2g", 0, 0.5, 0.7588]], "relaxed_in": "r²SCAN", "starting_structure": "a calculated one from the Open Quantum Materials Database"}, "ground_state": {"method": "r²SCAN", "program": "our DFT code", "energy_above_hull_meV_per_atom": 52, "magnetic_order": "antiferromagnetic"}, "notes_on_the_results": {"notes": ["Within 1.5 eV of the Fermi level the density of states, per eV and atom and averaged over about 0.1 eV, is highest (1.32) at −0.35 eV. It stays above half of that from −0.83 to +0.28 eV. Within 1.5 eV of the Fermi level it is lowest (0.25) at +0.65 eV.", "The remaining notes are on the crystal's structure and ground state.", "DFT often gives a metal weak moments that the real one lacks, so this one's may not be real."]}, "run_times": {"this_property": ["Our DFT code, r²SCAN single point with density of states (16 atoms, 7×7×7 k-mesh, 13×13×13 k-mesh for the density of states, spin-polarised): 2.4 min on 16 vCPUs (AMD EPYC)."]}}